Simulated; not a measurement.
{"formula": "AsTe5", "space_group": "Cmmm", "property": "optical response and colour of a metal", "method": {"name": "r²SCAN+rVV10", "program": "dft", "known_error": "In our tests on 21 metals, its reflectance near 633 nm missed the measured one by 4 percentage points in the median, but by 19 to 28 in copper, TiN and AuAl₂, and in an earlier test by 38 in VN."}, "notes": ["The spectrum is that of independent particles, without local fields or spin–orbit coupling. The free electrons' damping isn't calculated, but taken as 0.1 eV. The transitions between bands are smeared by 0.1 eV, and their lifetimes, which would smooth peaks and dips, are left out.", "A reflectance is a flat surface's at normal incidence, and the colour is that of its mirror reflection in daylight. They and ε are means over polarisations. The film is free-standing and has that mean ε, and the sunlight is AM1.5G. The sphere is far smaller than the wavelength, and a value for a range is a mean over photon energy.", "The lowest plasmon is taken as the first energy at which ε₁ rises through zero with an ε₂ under 2, or under 5 if that zero is sharp. The strongest peak of energy loss can lie far higher."], "values": {"unscreened_plasma_energy_of_free_electrons_eV": 6.37, "least_unscreened_plasma_energy_over_polarisations_eV": 4.07, "polarisation_of_plasmon_and_onset": "along c", "lowest_plasmon_eV": 5.66, "interband_onset_eV": null, "reflectance_percent": {"450 nm": 84, "550 nm": 83, "633 nm": 84, "650 nm": 85}, "permittivity_at_633_nm": {"ε1": -28, "ε2": 15}, "interband_ε2": {"0.5 eV": 145, "0.75 eV": 149, "1 eV": 97, "1.25 eV": 40, "1.5 eV": 21, "2 eV": 14, "3 eV": 5.3, "5 eV": 1.6}, "plasmonic_quality_−ε1/ε2_at_633_nm": 1.9, "colour_CIELAB": {"L*": 93, "a*": 0, "b*": 0, "C*": 0}, "sunlight_absorbed_by_an_opaque_piece_percent": 14, "daylight_through_a_10_nm_film_percent": 20, "width_of_hyperbolic_range_eV": 0.0, "absorption_of_a_small_sphere_in_water_um2_per_um3": {"400 to 700 nm": 7.3, "700 to 1350 nm": 1.3}, "mean_interband_ε2_from_800_to_2500_nm": 89}, "structure": {"cell": {"a": 4.155, "b": 14.37, "c": 6.055}, "sites": [["As", "2a", 0, 0, 0], ["Te", "2d", 0, 0, 0.5], ["Te", "4i", 0, 0.3564, 0], ["Te", "4j", 0, 0.3315, 0.5]], "relaxed_in": "r²SCAN+rVV10", "starting_structure": "a calculated one from the Alexandria database"}, "ground_state": {"method": "r²SCAN+rVV10", "program": "dft", "energy_above_hull_meV_per_atom": 84, "magnetic_order": "none"}, "notes_on_the_results": {"notes": ["The free electrons' plasma energy is 6.37 eV (4.1 along a, 4.1 along b and 9.4 along c). The plasmon is given for light polarised along c, where the crystal conducts best. With the transitions between bands, the lowest plasmon lies at 5.66 eV, where that polarisation's ε₁ rises through zero and ε₂, with the free electrons' part, is 2.1. With such a loss a zero counts only if its width is under a fifth of its energy, and this one's width is 0.86 eV. By axis, the lowest plasmons are: 5.55 eV (a zero at 0.50 eV is too damped) along a, 6.15 eV (a zero at 0.43 eV is too damped) along b and 5.66 eV along c.", "For light polarised along c, the ε₂ of the transitions between bands is already over 1 at 0.3 eV, the lowest energy that is looked at, so no onset is given. A clear window, in which it stays under 1 just above the plasmon, is looked for only where the plasmon lies under 5 eV.", "At 633 nm, by axis, ε is −22 + 19i along a, −27 + 18i along b and −35 + 6.9i along c. Depending on the polarisation, it reflects 77% along a, 82% along b and 94% along c, a contrast of 16 points by the unrounded values.", "Between 0.5 and 5 eV, a small sphere of it in water absorbs with its most prominent peak at 4.94 eV, where its cross-section for each volume is 262 μm² per μm³ and ε is −3.6 + 1.1i for the polarisation that absorbs most. The sphere's plasmon needs ε₁ near −3.5 and a small ε₂.", "From 5.56 eV to 6.15 eV, ε₁ is negative for one polarisation and positive for another, and that is the widest of several such stretches. But to count as hyperbolic it has to be larger in size than ε₂ in both, and no such range is 0.05 eV wide. Within that stretch it comes nearest at 5.91 eV, where ε is 1.0 + 1.6i along a, −0.72 + 1.1i along b and 0.66 + 3.2i along c."]}, "run_times": {"this_property": ["r²SCAN+rVV10 single point with independent-particle optics (6 atoms, 360 k-points, 50 empty bands): 25 min on 4 vCPUs (AMD EPYC)."]}}